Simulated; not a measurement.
{"formula": "Pr3Sn5", "space_group": "Cmcm", "property": "relaxed structure and formation energy", "method": {"name": "r²SCAN", "program": "our DFT code", "known_error": "On compounds of trivalent lanthanides with 4f in the core in our tests, it missed measured volumes by 1.5% and five formation enthalpies by 0.1 eV per atom on average. Its competing phases and elements may have used any of our builds. Put on one zero, their energies agreed within 0.13 meV per atom in nine of ten, but about one magnetic run in fifty ended in another state."}, "notes": ["A learned potential took the relaxation's first steps, and DFT finished it. No distortion of lower symmetry was looked for, except any that an order of spins or orbitals brings, so the crystal may be unstable against one.", "The values with spin–orbit coupling rest on a further run, with no atom moved. All the others leave it out. The coupling's change in the states at the Fermi level is from a coarse mesh of k-points, which in our tests left it up to 0.06 per eV per atom off.", "The hull is built from a list of measured and predicted phases of these elements, in the same method. Most of those were relaxed by a learned potential and then loosely by DFT, which in a few left the potential's cell as it was.", "The states at the Fermi level are averaged over about 0.1 eV.", "A label such as Pr1 counts that element's sites, in the structure's order.", "The formation energy is relative to double hcp Pr and grey Sn.", "A real form can lie above another if it is made at high pressure or temperature. DFT can also misrank two forms, as r²SCAN puts rutile above anatase, and hcp Co above bcc.", "Pr is calculated as trivalent, with its 4f electrons held in the core, so their moment and levels are left out. Its PAW file is pslibrary's, regenerated with an added f projector that was set by agreement with VASP.", "Holding 4f in the core leaves false steps in formation energy from one lanthanide to the next. The energy above the hull mostly cancels these steps. r²SCAN puts grey tin, the reference for Sn, about 0.1 eV per atom too far below white tin, the metal (against the real difference in Mehl et al., arXiv:2010.07168). So a metal's formation energy can be about 0.1 eV too high for each Sn atom, as our fit to measured intermetallics also finds, with a wide scatter. That changes its energy above the hull only where elemental Sn is a competing phase. A frozen 4f shell overstates the lanthanides' contraction.", "Its values with spin–orbit coupling are our DFT code's without it, plus the changes that VASP finds in r²SCAN, since our DFT code can't add it with our PAW files that hold 4f electrons in the core."], "values": {"formation_energy_eV_per_atom": -0.728, "energy_above_hull_meV_per_atom": 24, "band_gap_eV": 0.0, "states_at_fermi_level_per_eV_per_atom": 0.64, "unenhanced_sommerfeld_coefficient_mJ_per_K2_per_mol_of_atoms": 1.5, "density_g_per_cm3": 7.42, "volume_Å3_per_atom": 28.43, "magnetic_order_without_4f_moments": "none", "formation_energy_with_spin_orbit_eV_per_atom": -0.728, "band_gap_with_spin_orbit_eV": 0.0, "states_at_fermi_level_with_spin_orbit_per_eV_per_atom": 0.63, "dimensions_of_bonding": 3, "is_polar": false, "nearest_neighbours_Å": {"Sn–Sn": 3.03, "Pr–Sn": 3.2}, "neighbours": {"Pr1": "9 Sn at 3.20 to 3.63 Å", "Pr2": "10 Sn at 3.34 to 3.56 Å", "Sn1": "6 Sn (2 at 3.03, 2 at 3.25 and 2 at 3.60 Å) and 5 Pr (1 at 3.21 and 4 at 3.38 Å)", "Sn2": "4 Sn (2 at 3.07, 1 at 3.09 and 1 at 3.25 Å) and 6 Pr at 3.20 to 3.47 Å", "Sn3": "4 Sn (1 at 3.03, 2 at 3.07 and 1 at 3.60 Å) and 6 Pr at 3.23 to 3.63 Å"}, "lowest_mixture_of_other_formulas": [{"formula": "Pr2Sn3", "space_group": "P-1", "share_of_atoms": 0.625, "formation_energy_eV_per_atom": -0.786, "structure_is_from": "the Materials Project"}, {"formula": "PrSn2", "space_group": "Cmmm", "share_of_atoms": 0.375, "formation_energy_eV_per_atom": -0.682, "structure_is_from": "the Materials Project"}], "energy_above_that_mixture_meV_per_atom": 19}, "structure": {"cell": {"a": 10.327, "b": 8.25, "c": 10.68}, "sites": [["Pr", "4c", 0, 0.1384, 0.25], ["Pr", "8e", 0.3003, 0, 0], ["Sn", "4c", 0, 0.5277, 0.25], ["Sn", "8f", 0, 0.1765, 0.5486], ["Sn", "8g", 0.2101, 0.7849, 0.25]], "relaxed_in": "r²SCAN", "before_relaxation": {"source": "a calculated one from the Materials Project", "space_group": "Cmcm", "cell": {"a": 10.359, "b": 8.247, "c": 10.65}, "sites": [["Pr", "4c", 0, 0.1367, 0.25], ["Pr", "8e", 0.2993, 0, 0], ["Sn", "4c", 0, 0.5273, 0.25], ["Sn", "8f", 0, 0.1774, 0.5487], ["Sn", "8g", 0.2106, 0.7831, 0.25]]}}, "notes_on_the_results": {"notes": ["The crystal lies 24 meV per atom above another structure of this formula, one built by analogy with a form of Pr₃Ge₅, in space group Fdd2. That structure has a formation energy of −0.753 eV per atom and 29.4 Å³ per atom, and is listed with 16 atoms in its primitive cell. On its own mesh of k-points, that structure's gap is zero in r²SCAN.", "The relaxed crystal is itself among the listed phases, one from the Materials Project, and the Materials Project or the COD lists a sample in its space group.", "No lower state came from starting with parallel or opposed spins."]}, "run_times": {"relaxation_and_ground_state": ["The learned potential PET-OMat, first guess at the structure, which DFT may not use (16 atoms): 7 s on 4 vCPUs (Intel Xeon).", "Our DFT code, r²SCAN single point (16 atoms, 32 k-points, spin-polarised): 35 s on 4 vCPUs (AMD EPYC).", "Our DFT code, r²SCAN relaxation (16 atoms, 96 k-points, 7 steps): 20 s on 16 vCPUs (AMD EPYC).", "Our DFT code, r²SCAN single point, 9 runs: from 12 s to 24 s (both of those: 16 atoms, 96 k-points, spin-polarised, light settings) on 16 vCPUs (AMD EPYC), summing to 2.5 min.", "Our DFT code, r²SCAN single point (16 atoms, 96 k-points, light settings): 17 s on 4 vCPUs (AMD EPYC).", "Our DFT code, r²SCAN single point with band energies (16 atoms, 96 k-points, bands at 109 k-points): 28 s on 16 vCPUs (AMD EPYC)."]}}